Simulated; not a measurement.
{"property": "core-level binding energies and their shifts (XPS)", "surface": "bare C54-TiSi₂(001)", "species": "Co(CO)3(NO) (tricarbonyl(nitrosyl)cobalt), after a reaction on the surface. It is split into C3CoO3 (bonded to the surface's Si and Ti), N (bonded to the surface's Si and Ti) and O (bonded to the surface's Si and Ti). Within the adsorbate 1 Co–N and 1 N–O bonds opened. Within the slab 1 Si–Si bond formed.", "structure_from": "r²SCAN+rVV10 in our DFT code relaxed it, after a search with a learned potential. That search was for the whole adsorbate and met this product on the way, so other products may lie lower, and the barrier to it wasn't calculated. In that functional it lies at -8.02 eV from the clean slab and the free adsorbate.", "series": ["Core levels of the products of the adsorption of compounds of Co on bare C54-TiSi₂(001), changing the ligands", "Core levels of the products of the adsorption of Co(CO)3(NO) on bare silicides and aluminides, changing the compound"], "slab": "The slab was cut from the bulk crystal, with 4 atomic layers. The lowest 2 are held at the bulk's places. Here its cell has 32 Ti, 64 Si, Co, 3 C, 4 O and N in all, on 1.57 nm², which makes 0.64 of the added species per nm². This four-layer slab takes a slight (2×1) distortion, which is calculated and not a measured one. The clean face is metastable, as a rearranged form of a slab of 96 atoms lies about 1.1 eV lower in r²SCAN+rVV10.", "definition": "A binding energy is the energy that takes one electron out of that atom's core shell, with the other electrons relaxed and the nuclei held, as in the main line of an X-ray photoelectron spectrum (XPS). It counts from the Fermi level. For a shift from a gas, the clean face's work function is added. A shift is this line less the other, so that a positive one is a higher binding energy. Its initial-state part is the change in the depth of the shell's Kohn–Sham level without a hole, and its final-state part is the rest, which is negative where the hole is better screened. Satellites, multiplets and vibrations are left out.", "method": "Plane-wave PAW DFT in VASP 6.6.1, in r²SCAN, RPBE and PBEsol, all on that one structure, with a cutoff of 450 eV, real-space projectors, Gaussian smearing of 0.15 eV, a Γ-centred 3×3 mesh, and the Coulomb kernel cut off across the vacuum. The PAW files are Ti_sv, Si_GW, Co, C, O and N_GW. Each energy is the difference of two self-consistent total energies, with and without the hole (ΔSCF). The hole is spherical and has no spin, and the rest of the core is frozen. The runs have no spin. The electron goes to the Fermi level. Our own classical correction, for a charge and its mirror image with the calculated dipole, takes out the repulsion of the hole's periodic images. Charges are Bader's, from critic2, and count the hole's own. They're only a rough guide to a shift, since a hole makes its atom's basin swell, and the border between two atoms of one element moves easily. So a species' gain of Bader electrons overstates what the hole draws from the slab, most of all where its atom is bonded to the surface. A bond here is a distance within about 0.4 Å of the sum of two covalent radii.", "scale": "The calculation gives only differences, so each functional is made to match one measured line of each element, which no shift depends on: Co 2p3/2 at 778.06 eV from the Fermi level in CoTe₂ (as given by Shelke et al., 2025); O 1s at 539.9 eV in H2O gas (as given by Ozaki et al., 2016); N 1s at 405.52 eV in NH3 gas (as given by Jana and Herbert, 2023); C 1s at 290.84 eV in CH4 gas (as given by Wang and Chong, 2025); Ti 2p3/2 at 453.8 eV from the Fermi level in titanium (as given by the X-Ray Data Booklet); Si 2p3/2 at 107.1 eV in SiH4 gas (our estimate from the 107.3 eV that Ozaki et al., 2016 give for Si 2p, which we take for the doublet's centre).", "known_errors": "Our lab check was on faces of metals, clean and with atoms or small molecules. r²SCAN missed 19 measured shifts of the substrate's own top atoms by 0.07 eV on average, or 20% of their mean size (RPBE by 0.06 eV and PBEsol by 0.06 eV), and by 0.1 at most, and had the right sign in 15 of the 15 of 0.2 eV or more. It missed 34 binding energies by 0.20 eV on average, or 0.05% (RPBE by 0.26 eV and PBEsol by 0.27 eV), and by 0.7 at most. In a change of those from one species or surface to another it missed by 0.29 eV, or 23% of the changes' mean size. That met our own marks. It had no case like this one, with such a species on this sort of substrate, so these values' errors may be larger. A transition metal's own line in a compound is less sure: r²SCAN missed 6 measured shifts of Ti, Cr, Fe and Co between gases by 0.45 eV on average, or 18% (HSE06 by 0.30 eV). The scale of Co and Ti is set in a metallic crystal, and carries over to other materials less well. On such scales r²SCAN's binding energies of gases were off from measurements by -0.1 to +0.1 eV for Sn, -1.2 to -0.3 eV for Ti, -1.1 to -0.3 eV for Cr, +0.3 to +0.4 eV for Fe and +0.2 to +0.9 eV for Co (at most 0.3%), and no other element was tested. A distance between such a line and another element's has that error too, and shifts between like compounds should be surer. On the molecules by which we chose the PAW files, r²SCAN's shifts differed on average from those of all-electron PySCF, whose whole core relaxes, by 0.04 eV for Co (5%; 2 molecules; 0.17 eV in the final-state part alone), 0.03 eV for O (2%; 8 molecules; 0.05 eV in the final-state part alone), 0.04 eV for N (1%; 8 molecules; 0.02 eV in the final-state part alone), 0.05 eV for C (1%; 10 molecules; 0.03 eV in the final-state part alone), 0.09 eV for Ti (3%; 3 molecules; 0.10 eV in the final-state part alone) and 0.18 eV for Si (7%; 6 molecules; 0.11 eV in the final-state part alone). In tests on Al, Cu or Ru, a line moved by 0.02 eV on average and 0.07 at most with the holes twice as far apart, at the same coverage (6 holes, in PBEsol); by 0.01 eV on average and 0.02 at most with a finer k-mesh (6 holes, in PBEsol); by 0.04 eV on average and 0.14 at most with a cutoff of 600 eV and exact projectors (6 holes, in r²SCAN). At the top of a tall species the holes' distance moved one by 0.11 eV. No thicker slab of a metal was tested. No shift of a surface species from a free molecule was checked against measurements, and such a one also has the error of the face's vacuum level. The lines are for this coverage, and include the field of the species in the other cells. In three PBEsol tests outside metals, a quarter of the coverage moved a line by 0.14 to 0.37 eV, or 14 to 27% of the species' change to the vacuum level. A line also depends on its structure: bonds 0.02 Å shorter moved one molecule's Hf 4f by 0.22 eV.", "not_calculated": "The lines of 4 further sorts of atom in or beside the species.", "substrate": {"about": "Its own lines are of a hole in a supercell of 108 atoms of the bulk crystal, at the slab's calculated lattice. The scales' crystals have lattices of their own, so even a pure metal's line can differ a little from the one that sets its scale.", "binding_energy_eV": {"Ti 2p3/2": {"r²SCAN": 453.35, "RPBE": 453.39, "PBEsol": 453.36}, "Si 2p3/2": {"r²SCAN": 98.97, "RPBE": 99.08, "PBEsol": 99.16}}, "clean_face's_work_function_eV": {"r²SCAN": 3.76, "RPBE": 3.66, "PBEsol": 3.84}, "work_function_with_the_species_in_r²SCAN_eV": 4.44}, "lines": [{"line": "Co 2p3/2", "atom": "Co1", "which_is": "Co in C3CoO3, bonded to 3 C, and to 2 Si and Ti of the surface", "atoms_like_it_with_itself": 1, "bond_lengths_ang": {"C": [1.73, 1.75, 1.9], "surface Si": [2.22, 2.3], "surface Ti": [2.77]}, "height_over_the_clean_face's_outermost_heavy_atom_ang": 1.7, "binding_energy_eV": {"r²SCAN": 780.01, "RPBE": 779.98, "PBEsol": 779.95}, "shifts": [{"from": "free Co(CO)3(NO)'s Co bonded to N and 3 C", "eV": {"r²SCAN": -3.99, "RPBE": -3.94, "PBEsol": -3.89}, "initial-state_part_in_r²SCAN_eV": -1.34, "final-state_part_in_r²SCAN_eV": -2.65}], "in_r²SCAN": {"bader_charge_without_and_with_the_hole_e": [-0.05, -0.07], "species'_gain_of_bader_electrons_with_the_hole": 0.79, "correction_for_the_hole's_images_already_included_eV": 0.0}}, {"line": "O 1s", "atom": "O2", "which_is": "O, bonded to Si and Ti of the surface", "atoms_like_it_with_itself": 1, "bond_lengths_ang": {"surface Si": [1.67], "surface Ti": [1.86]}, "height_over_the_clean_face's_outermost_heavy_atom_ang": 1.3, "binding_energy_eV": {"r²SCAN": 530.06, "RPBE": 530.05, "PBEsol": 530.23}, "shifts": [{"from": "free Co(CO)3(NO)'s O bonded to C", "eV": {"r²SCAN": -6.26, "RPBE": -6.15, "PBEsol": -6.01}, "initial-state_part_in_r²SCAN_eV": -3.03, "final-state_part_in_r²SCAN_eV": -3.23}], "in_r²SCAN": {"bader_charge_without_and_with_the_hole_e": [-1.4, -0.89], "species'_gain_of_bader_electrons_with_the_hole": 0.54, "correction_for_the_hole's_images_already_included_eV": 0.0}}, {"line": "N 1s", "atom": "N3", "which_is": "N, bonded to 2 Si and 2 Ti of the surface", "atoms_like_it_with_itself": 1, "bond_lengths_ang": {"surface Si": [1.76, 1.76], "surface Ti": [2.06, 2.11]}, "height_over_the_clean_face's_outermost_heavy_atom_ang": 0.0, "binding_energy_eV": {"r²SCAN": 396.82, "RPBE": 396.84, "PBEsol": 397.05}, "shifts": [{"from": "free Co(CO)3(NO)'s N bonded to O and Co", "eV": {"r²SCAN": -7.93, "RPBE": -7.74, "PBEsol": -7.68}, "initial-state_part_in_r²SCAN_eV": -5.39, "final-state_part_in_r²SCAN_eV": -2.54}], "in_r²SCAN": {"bader_charge_without_and_with_the_hole_e": [-2.11, -1.7], "species'_gain_of_bader_electrons_with_the_hole": 0.61, "correction_for_the_hole's_images_already_included_eV": 0.0}}, {"line": "C 1s", "atom": "C4", "which_is": "C in C3CoO3, bonded to O and Co, and to Si and Ti of the surface", "atoms_like_it_with_itself": 1, "bond_lengths_ang": {"O": [1.23], "Co": [1.9], "surface Si": [1.97], "surface Ti": [2.26]}, "height_over_the_clean_face's_outermost_heavy_atom_ang": 1.6, "binding_energy_eV": {"r²SCAN": 285.5, "RPBE": 285.41, "PBEsol": 285.62}, "shifts": [{"from": "free Co(CO)3(NO)'s C bonded to O and Co", "eV": {"r²SCAN": -4.61, "RPBE": -4.45, "PBEsol": -4.38}, "initial-state_part_in_r²SCAN_eV": -0.76, "final-state_part_in_r²SCAN_eV": -3.85}], "in_r²SCAN": {"bader_charge_without_and_with_the_hole_e": [0.18, -0.45], "species'_gain_of_bader_electrons_with_the_hole": 1.01, "correction_for_the_hole's_images_already_included_eV": 0.0}}, {"line": "O 1s", "atom": "O5", "which_is": "O in C3CoO3, bonded to C, and to Ti of the surface", "atoms_like_it_with_itself": 1, "bond_lengths_ang": {"C": [1.23], "surface Ti": [2.11]}, "height_over_the_clean_face's_outermost_heavy_atom_ang": 2.1, "binding_energy_eV": {"r²SCAN": 531.94, "RPBE": 531.87, "PBEsol": 532.0}, "shifts": [{"from": "free Co(CO)3(NO)'s O bonded to C", "eV": {"r²SCAN": -4.39, "RPBE": -4.33, "PBEsol": -4.24}, "initial-state_part_in_r²SCAN_eV": -1.15, "final-state_part_in_r²SCAN_eV": -3.24}], "in_r²SCAN": {"bader_charge_without_and_with_the_hole_e": [-1.19, -0.78], "species'_gain_of_bader_electrons_with_the_hole": 0.87, "correction_for_the_hole's_images_already_included_eV": 0.0}}, {"line": "O 1s", "atom": "O6", "which_is": "O in C3CoO3, bonded to C, and to Ti of the surface", "atoms_like_it_with_itself": 1, "bond_lengths_ang": {"C": [1.18], "surface Ti": [2.43]}, "height_over_the_clean_face's_outermost_heavy_atom_ang": 2.4, "binding_energy_eV": {"r²SCAN": 532.79, "RPBE": 532.65, "PBEsol": 532.79}, "shifts": [{"from": "free Co(CO)3(NO)'s O bonded to C", "eV": {"r²SCAN": -3.54, "RPBE": -3.55, "PBEsol": -3.45}, "initial-state_part_in_r²SCAN_eV": -0.76, "final-state_part_in_r²SCAN_eV": -2.78}], "in_r²SCAN": {"bader_charge_without_and_with_the_hole_e": [-1.22, -0.78], "species'_gain_of_bader_electrons_with_the_hole": 0.82, "correction_for_the_hole's_images_already_included_eV": -0.01}}, {"line": "C 1s", "atom": "C7", "which_is": "C in C3CoO3, bonded to O and Co, and to Ti of the surface", "atoms_like_it_with_itself": 2, "bond_lengths_ang": {"O": [1.15], "Co": [1.75], "surface Ti": [2.74]}, "height_over_the_clean_face's_outermost_heavy_atom_ang": 2.6, "binding_energy_eV": {"r²SCAN": 286.22, "RPBE": 286.01, "PBEsol": 286.22}, "shifts": [{"from": "free Co(CO)3(NO)'s C bonded to O and Co", "eV": {"r²SCAN": -3.89, "RPBE": -3.85, "PBEsol": -3.78}, "initial-state_part_in_r²SCAN_eV": -0.93, "final-state_part_in_r²SCAN_eV": -2.96}], "in_r²SCAN": {"bader_charge_without_and_with_the_hole_e": [0.84, 0.18], "species'_gain_of_bader_electrons_with_the_hole": 0.93, "range_of_the_like_atoms'_initial-state_shifts_from_this_one_eV": [0.0, 0.15], "correction_for_the_hole's_images_already_included_eV": 0.0}}, {"line": "O 1s", "atom": "O8", "which_is": "O in C3CoO3, bonded to C", "atoms_like_it_with_itself": 1, "bond_lengths_ang": {"C": [1.15]}, "height_over_the_clean_face's_outermost_heavy_atom_ang": 3.2, "binding_energy_eV": {"r²SCAN": 532.63, "RPBE": 532.53, "PBEsol": 532.61}, "shifts": [{"from": "free Co(CO)3(NO)'s O bonded to C", "eV": {"r²SCAN": -3.7, "RPBE": -3.67, "PBEsol": -3.63}, "initial-state_part_in_r²SCAN_eV": -0.99, "final-state_part_in_r²SCAN_eV": -2.71}], "in_r²SCAN": {"bader_charge_without_and_with_the_hole_e": [-1.16, -0.75], "species'_gain_of_bader_electrons_with_the_hole": 0.84, "correction_for_the_hole's_images_already_included_eV": -0.01}}, {"line": "Ti 2p3/2", "atom": "Ti9", "which_is": "surface Ti bonded to 6 Si, and to N, O and C of the species", "atoms_like_it_with_itself": 1, "bond_lengths_ang": {"Si": [2.57, 2.6, 2.67, 2.7, 2.71, 2.91], "species N": [2.06], "species O": [2.43], "species C": [2.59]}, "height_over_the_clean_face's_outermost_heavy_atom_ang": 0.0, "binding_energy_eV": {"r²SCAN": 454.08, "RPBE": 454.07, "PBEsol": 454.04}, "shifts": [{"from": "the substrate's own line", "eV": {"r²SCAN": 0.72, "RPBE": 0.68, "PBEsol": 0.68}, "initial-state_part_in_r²SCAN_eV": 1.04, "final-state_part_in_r²SCAN_eV": -0.32}], "in_r²SCAN": {"bader_charge_without_and_with_the_hole_e": [1.43, 1.03], "correction_for_the_hole's_images_already_included_eV": 0.0}}, {"line": "Si 2p3/2", "atom": "Si10", "which_is": "surface Si bonded to Si and Ti, and to N and Co of the species", "atoms_like_it_with_itself": 1, "bond_lengths_ang": {"Si": [2.52], "Ti": [2.58], "species N": [1.76], "species Co": [2.3]}, "height_over_the_clean_face's_outermost_heavy_atom_ang": 0.3, "binding_energy_eV": {"r²SCAN": 100.14, "RPBE": 100.16, "PBEsol": 100.25}, "shifts": [{"from": "the substrate's own line", "eV": {"r²SCAN": 1.17, "RPBE": 1.08, "PBEsol": 1.09}, "initial-state_part_in_r²SCAN_eV": 1.08, "final-state_part_in_r²SCAN_eV": 0.09}], "in_r²SCAN": {"bader_charge_without_and_with_the_hole_e": [0.88, 0.18], "correction_for_the_hole's_images_already_included_eV": 0.0}}, {"line": "Ti 2p3/2", "atom": "Ti11", "which_is": "surface Ti bonded to 8 Si, and to C and Co of the species", "atoms_like_it_with_itself": 1, "bond_lengths_ang": {"Si": "2.54 to 2.92", "species C": [2.74], "species Co": [2.77]}, "height_over_the_clean_face's_outermost_heavy_atom_ang": -0.1, "binding_energy_eV": {"r²SCAN": 453.88, "RPBE": 453.88, "PBEsol": 453.86}, "shifts": [{"from": "the substrate's own line", "eV": {"r²SCAN": 0.53, "RPBE": 0.49, "PBEsol": 0.5}, "initial-state_part_in_r²SCAN_eV": 0.89, "final-state_part_in_r²SCAN_eV": -0.36}], "in_r²SCAN": {"bader_charge_without_and_with_the_hole_e": [1.27, 0.86], "correction_for_the_hole's_images_already_included_eV": 0.0}}, {"line": "Ti 2p3/2", "atom": "Ti12", "which_is": "surface Ti bonded to 8 Si, and to O and C of the species", "atoms_like_it_with_itself": 1, "bond_lengths_ang": {"Si": "2.55 to 2.85", "species O": [2.11], "species C": [2.26]}, "height_over_the_clean_face's_outermost_heavy_atom_ang": 0.1, "binding_energy_eV": {"r²SCAN": 454.05, "RPBE": 454.03, "PBEsol": 454.0}, "shifts": [{"from": "the substrate's own line", "eV": {"r²SCAN": 0.7, "RPBE": 0.64, "PBEsol": 0.64}, "initial-state_part_in_r²SCAN_eV": 0.98, "final-state_part_in_r²SCAN_eV": -0.28}], "in_r²SCAN": {"bader_charge_without_and_with_the_hole_e": [1.36, 0.96], "correction_for_the_hole's_images_already_included_eV": 0.0}}], "agreement_of_the_functionals": {"shifts_whose_sign_they_agree_on": 12, "shifts_whose_sign_they_disagree_on": 0, "their_mean_span": "0.12 eV, or 4% of the shifts' mean size"}, "clean_face's_top_atoms'_binding_energies_in_r²SCAN_eV": ["Si bonded to 2 Si and 4 Ti, 0.1 Å deep: 99.04", "Ti bonded to 8 Si, 0.1 Å deep: 453.74", "Ti bonded to 10 Si, 2.2 Å deep: 453.35", "Ti bonded to 10 Si, 2.1 Å deep: 453.68", "Si bonded to 2 Si and 5 Ti, 2.2 Å deep: 99.11"], "structure": {"about": "In Å, with z along the outward normal. The atoms with lines are numbered, and the rest of the species and the slab's nearest atoms follow.", "cell_ang": [[12.547, 0.0, 0.0], [-1.763, 12.492, 0.0], [0.0, 0.0, 20.0]], "atoms": ["Co1 0.00 0.00 0.00", "O2 1.84 4.10 -0.36", "N3 0.10 2.80 -1.70", "C4 -1.29 -1.39 -0.13", "O5 -2.02 -2.22 0.42", "O6 -1.65 2.26 0.69", "C7 1.31 -0.72 0.91", "O8 2.18 -1.18 1.50", "Ti9 -1.80 2.02 -1.72", "Si10 1.14 1.40 -1.43", "Ti11 1.87 -1.06 -1.76", "Ti12 -2.54 -2.57 -1.59", "C -0.92 1.34 0.61", "Si 0.54 4.46 -1.33", "Ti 3.20 3.89 -1.61", "Si -1.00 -0.57 -1.90", "Ti 0.50 2.88 -3.77", "Si 3.63 1.22 -1.77", "Si 1.38 0.34 -3.82", "Si 2.36 -2.34 -3.90", "Si -1.26 0.82 -3.93", "Si -2.22 3.47 -3.83", "Si -2.11 -3.89 -3.86", "Si -3.07 -1.32 -3.88", "Si -3.48 -0.06 -1.82", "Si 2.77 -3.57 -1.74", "Si -4.38 2.83 -1.81", "Si -5.24 -1.94 -1.83", "Si -1.72 -5.23 -1.75", "Si 0.21 -3.29 -1.86", "Si -4.36 -4.71 -1.78", "Si 4.66 -1.53 -1.82", "Si 3.73 -5.81 -1.67", "Si -2.62 4.82 -1.71", "Ti -3.97 1.34 -3.90", "Ti -0.33 -1.85 -3.90", "Ti 4.09 -0.19 -3.88"]}, "run_times": ["the ground state of a slab in VASP, in PBEsol and then RPBE and then r²SCAN (105 atoms): 2,309 s on 16 vCPUs (Intel Xeon).", "a core hole of a slab in VASP, in PBEsol and then RPBE and then r²SCAN, 12 runs (105 atoms): 1,862 to 6,104 s each on 16 vCPUs (AMD EPYC, Intel Xeon)."]}